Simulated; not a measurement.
{"material": "amorphous Sr₂Tb₂O₅ on GaN", "family": "amorphous insulators on GaN and silicon carbide", "design": {"channel": "GaN", "host": "Tb", "guest": "Sr", "share": 0.5, "nitrogen": 0}, "what": "one periodic stack of partly crystallised Sr₂Tb₂O₅ and GaN(0001), with two interfaces", "formula": "Ga120Sr22Tb22H18N120O64", "method": "Quenched from the melt with the learned potential PET-MAD, and partly relaxed in r²SCAN (our DFT code) with the channel's inner planes held. The barriers use this stack's line-up, HSE06 edges for the channel, and dielectric-dependent PBE0 edges for the vibrating glass. The channel is two mirrored halves, whose backs are capped with hydrogen and face each other across a gap.", "check_against_measurements": {"summary": "Barriers for holes were compared with 18 photoemission values from three groups, mostly of simple oxides on GaN. A change of insulator within one group's values was 0.63 eV off, against 1.03 eV for predicting no change, but among the metal oxides alone it was hardly better than predicting no change. Barriers for electrons failed the same check (1.6 eV off, no better than no change), and oxynitrides, the interface's own dipole and the other properties are unchecked.", "properties": {"barrier for holes": {"bar": "missed, with an error in a change of 0.63 eV, where 0.5 was allowed and predicting no change gives 1.03", "least_change_taken_as_resolved": "0.65 eV"}}, "failed": {"barrier for electrons": "an error in a change of 1.63 eV, against a bar of 0.50 and 1.60 for predicting no change"}}, "known_limit": "Against 12 measured cases on GaN and SiC, ten of this method's conduction edges were within about 0.8 eV, as often high as low. MgO's was about 3 eV too low, and that of an oxide of Al and Ti 1.5 eV too high. So a change in the barrier for electrons between insulators was no better than predicting none. Where our DFT code holds a lanthanide's 4f shell in the core, it uses pslibrary's PAW files with an added f projector. That projector was set by agreement with VASP, so a repeat in VASP isn't wholly independent.", "caveats": ["The learned potential treated Tb as Y. DFT has Tb with its 4f shell in the core, so the edges leave out any 4f levels.", "By our own rule, a cell is partly crystallised if its cations' strongest Bragg peak is over half a perfect crystal's. Glassy ones have 0.15 to 0.4 of it, and some lie between.", "The hybrid's gaps of these glasses can miss those of real films by about 2 eV either way. Silica's is 9.9 eV against a measured 8.9 (Afanas'ev and Stesmans, 2000), and MgO's barriers on GaN are 2.3 eV for holes and 0.1 for electrons, against a measured 1.2 and 2.8 (Supardan and colleagues, 2019)."], "quench_ps": 13.8, "partly_crystallised": true, "strongest_bragg_peak_of_the_cations": 0.502, "barriers_ev": {"electrons": 1.245, "holes": 0.554}, "r2scan_gap_at_one_k_point_ev": 1.679, "largest_force_left_ev_angstrom": 0.111, "structure_from_learned_potential": {"lattice_angstrom": [[9.567, 5.524, 0.0], [-9.567, 5.524, 0.0], [0.0, 0.0, 48.716]], "sites_fractional": [["Ga", 0.9992, 0.5018, 0.5764], ["Ga", 0.1692, 0.8385, 0.5775], ["Ga", 0.9963, 0.9958, 0.5794], ["Ga", 0.168, 0.3287, 0.5657], ["Ga", 0.3207, 0.6563, 0.5754], ["Ga", 0.3331, 0.1671, 0.5771], ["Ga", 0.5027, 0.5082, 0.576], ["Ga", 0.6732, 0.8297, 0.577], ["Ga", 0.5136, 0.9915, 0.5753], ["Ga", 0.656, 0.3231, 0.5775], ["Ga", 0.8272, 0.6535, 0.579], ["Ga", 0.8375, 0.1765, 0.5763], ["N", 0.1625, 0.6692, 0.5626], ["N", 0.3427, 0.0023, 0.5643], ["N", 0.1637, 0.1585, 0.5626], ["N", 0.3327, 0.4983, 0.5611], ["N", 0.4979, 0.8183, 0.5629], ["N", 0.4967, 0.3357, 0.5635], ["N", 0.6718, 0.6663, 0.5624], ["N", 0.8341, 0.0042, 0.5641], ["N", 0.6682, 0.1652, 0.5623], ["N", 0.8279, 0.4885, 0.5633], ["N", 0.9962, 0.8291, 0.5652], ["N", 0.0049, 0.3383, 0.5618], ["Ga", 0.1658, 0.6674, 0.5227], ["Ga", 0.3348, 0.9999, 0.5235], ["Ga", 0.1661, 0.1619, 0.5217], ["Ga", 0.3362, 0.5026, 0.5211], ["Ga", 0.5004, 0.8313, 0.5228], ["Ga", 0.5001, 0.3338, 0.5232], ["Ga", 0.6684, 0.6672, 0.5228], ["Ga", 0.8335, 0.0004, 0.5236], ["Ga", 0.6667, 0.1671, 0.5226], ["Ga", 0.832, 0.4988, 0.5234], ["Ga", 0.9987, 0.8318, 0.5242], ["Ga", 0.9978, 0.3342, 0.5214], ["N", 0.0, 0.5, 0.5095], ["N", 0.1667, 0.8333, 0.5095], ["N", 0.0, 0.0, 0.5095], ["N", 0.1667, 0.3333, 0.5095], ["N", 0.3333, 0.6667, 0.5095], ["N", 0.3333, 0.1667, 0.5095], ["N", 0.5, 0.5, 0.5095], ["N", 0.6667, 0.8333, 0.5095], ["N", 0.5, 0.0, 0.5095], ["N", 0.6667, 0.3333, 0.5095], ["N", 0.8333, 0.6667, 0.5095], ["N", 0.8333, 0.1667, 0.5095], ["Ga", 0.0, 0.5, 0.4693], ["Ga", 0.1667, 0.8333, 0.4693], ["Ga", 0.0, 0.0, 0.4693], ["Ga", 0.1667, 0.3333, 0.4693], ["Ga", 0.3333, 0.6667, 0.4693], ["Ga", 0.3333, 0.1667, 0.4693], ["Ga", 0.5, 0.5, 0.4693], ["Ga", 0.6667, 0.8333, 0.4693], ["Ga", 0.5, 0.0, 0.4693], ["Ga", 0.6667, 0.3333, 0.4693], ["Ga", 0.8333, 0.6667, 0.4693], ["Ga", 0.8333, 0.1667, 0.4693], ["N", 0.1667, 0.6667, 0.4562], ["N", 0.3333, 1.0, 0.4562], ["N", 0.1667, 0.1667, 0.4562], ["N", 0.3333, 0.5, 0.4562], ["N", 0.5, 0.8333, 0.4562], ["N", 0.5, 0.3333, 0.4562], ["N", 0.6667, 0.6667, 0.4562], ["N", 0.8333, 1.0, 0.4562], ["N", 0.6667, 0.1667, 0.4562], ["N", 0.8333, 0.5, 0.4562], ["N", 0.0, 0.8333, 0.4562], ["N", 1.0, 0.3333, 0.4562], ["Ga", 0.1667, 0.6667, 0.416], ["Ga", 0.3333, 1.0, 0.416], ["Ga", 0.1667, 0.1667, 0.416], ["Ga", 0.3333, 0.5, 0.416], ["Ga", 0.5, 0.8333, 0.416], ["Ga", 0.5, 0.3333, 0.416], ["Ga", 0.6667, 0.6667, 0.416], ["Ga", 0.8333, 1.0, 0.416], ["Ga", 0.6667, 0.1667, 0.416], ["Ga", 0.8333, 0.5, 0.416], ["Ga", 0.0, 0.8333, 0.416], ["Ga", 1.0, 0.3333, 0.416], ["N", 0.0, 0.5, 0.4029], ["N", 0.1667, 0.8333, 0.4029], ["N", 0.0, 0.0, 0.4029], ["N", 0.1667, 0.3333, 0.4029], ["N", 0.3333, 0.6667, 0.4029], ["N", 0.3333, 0.1667, 0.4029], ["N", 0.5, 0.5, 0.4029], ["N", 0.6667, 0.8333, 0.4029], ["N", 0.5, 0.0, 0.4029], ["N", 0.6667, 0.3333, 0.4029], ["N", 0.8333, 0.6667, 0.4029], ["N", 0.8333, 0.1667, 0.4029], ["Ga", 0.0, 0.5, 0.3627], ["Ga", 0.1667, 0.8333, 0.3627], ["Ga", 0.0, 0.0, 0.3627], ["Ga", 0.1667, 0.3333, 0.3627], ["Ga", 0.3333, 0.6667, 0.3627], ["Ga", 0.3333, 0.1667, 0.3627], ["Ga", 0.5, 0.5, 0.3627], ["Ga", 0.6667, 0.8333, 0.3627], ["Ga", 0.5, 0.0, 0.3627], ["Ga", 0.6667, 0.3333, 0.3627], ["Ga", 0.8333, 0.6667, 0.3627], ["Ga", 0.8333, 0.1667, 0.3627], ["N", 0.1667, 0.6667, 0.3496], ["N", 0.3333, 1.0, 0.3496], ["N", 0.1667, 0.1667, 0.3496], ["N", 0.3333, 0.5, 0.3496], ["N", 0.5, 0.8333, 0.3496], ["N", 0.5, 0.3333, 0.3496], ["N", 0.6667, 0.6667, 0.3496], ["N", 0.8333, 1.0, 0.3496], ["N", 0.6667, 0.1667, 0.3496], ["N", 0.8333, 0.5, 0.3496], ["N", 0.0, 0.8333, 0.3496], ["N", 1.0, 0.3333, 0.3496], ["H", 0.3333, 1.0, 0.3286], ["H", 0.1667, 0.1667, 0.3286], ["H", 0.3333, 0.5, 0.3286], ["H", 0.5, 0.8333, 0.3286], ["H", 0.6667, 0.6667, 0.3286], ["H", 0.6667, 0.1667, 0.3286], ["H", 0.8333, 0.5, 0.3286], ["H", 0.0, 0.8333, 0.3286], ["H", 1.0, 0.3333, 0.3286], ["Ga", 0.9961, 0.5101, 0.9987], ["Ga", 0.1745, 0.841, 0.9982], ["Ga", 0.9901, 0.9915, 0.9983], ["Ga", 0.1775, 0.3322, 0.9972], ["Ga", 0.3212, 0.6606, 0.9978], ["Ga", 0.3301, 0.1685, 0.0074], ["Ga", 0.5076, 0.5135, 0.9969], ["Ga", 0.6638, 0.8314, 0.009], ["Ga", 0.51, 0.0007, 0.9987], ["Ga", 0.6569, 0.3288, 0.9975], ["Ga", 0.8378, 0.6623, 0.0057], ["Ga", 0.8381, 0.1749, 0.998], ["N", 0.165, 0.6729, 0.0133], ["N", 0.3431, 0.0054, 0.0133], ["N", 0.156, 0.1566, 0.0137], ["N", 0.3374, 0.5037, 0.0119], ["N", 0.4928, 0.8258, 0.0136], ["N", 0.4966, 0.3406, 0.0127], ["N", 0.674, 0.6691, 0.0154], ["N", 0.8313, 0.0029, 0.0133], ["N", 0.6698, 0.1703, 0.0126], ["N", 0.8218, 0.4898, 0.0144], ["N", 0.0031, 0.8328, 0.0128], ["N", 0.0096, 0.3428, 0.0106], ["Ga", 0.1664, 0.6672, 0.0529], ["Ga", 0.3346, 0.9988, 0.0537], ["Ga", 0.1637, 0.1662, 0.0539], ["Ga", 0.3339, 0.5007, 0.0521], ["Ga", 0.4959, 0.832, 0.054], ["Ga", 0.5023, 0.3366, 0.0533], ["Ga", 0.6664, 0.6646, 0.0553], ["Ga", 0.8356, 0.0033, 0.0539], ["Ga", 0.6675, 0.1674, 0.0525], ["Ga", 0.8322, 0.4968, 0.0541], ["Ga", 0.0022, 0.8348, 0.0535], ["Ga", 0.0022, 0.3354, 0.0517], ["N", 0.0, 0.5, 0.0665], ["N", 0.1667, 0.8333, 0.0665], ["N", 0.0, 0.0, 0.0665], ["N", 0.1667, 0.3333, 0.0665], ["N", 0.3333, 0.6667, 0.0665], ["N", 0.3333, 0.1667, 0.0665], ["N", 0.5, 0.5, 0.0665], ["N", 0.6667, 0.8333, 0.0665], ["N", 0.5, 0.0, 0.0665], ["N", 0.6667, 0.3333, 0.0665], ["N", 0.8333, 0.6667, 0.0665], ["N", 0.8333, 0.1667, 0.0665], ["Ga", 0.0, 0.5, 0.1066], ["Ga", 0.1667, 0.8333, 0.1066], ["Ga", 0.0, 0.0, 0.1066], ["Ga", 0.1667, 0.3333, 0.1066], ["Ga", 0.3333, 0.6667, 0.1066], ["Ga", 0.3333, 0.1667, 0.1066], ["Ga", 0.5, 0.5, 0.1066], ["Ga", 0.6667, 0.8333, 0.1066], ["Ga", 0.5, 0.0, 0.1066], ["Ga", 0.6667, 0.3333, 0.1066], ["Ga", 0.8333, 0.6667, 0.1066], ["Ga", 0.8333, 0.1667, 0.1066], ["N", 0.1667, 0.6667, 0.1198], ["N", 0.3333, 1.0, 0.1198], ["N", 0.1667, 0.1667, 0.1198], ["N", 0.3333, 0.5, 0.1198], ["N", 0.5, 0.8333, 0.1198], ["N", 0.5, 0.3333, 0.1198], ["N", 0.6667, 0.6667, 0.1198], ["N", 0.8333, 1.0, 0.1198], ["N", 0.6667, 0.1667, 0.1198], ["N", 0.8333, 0.5, 0.1198], ["N", 0.0, 0.8333, 0.1198], ["N", 1.0, 0.3333, 0.1198], ["Ga", 0.1667, 0.6667, 0.1599], ["Ga", 0.3333, 1.0, 0.1599], ["Ga", 0.1667, 0.1667, 0.1599], ["Ga", 0.3333, 0.5, 0.1599], ["Ga", 0.5, 0.8333, 0.1599], ["Ga", 0.5, 0.3333, 0.1599], ["Ga", 0.6667, 0.6667, 0.1599], ["Ga", 0.8333, 1.0, 0.1599], ["Ga", 0.6667, 0.1667, 0.1599], ["Ga", 0.8333, 0.5, 0.1599], ["Ga", 0.0, 0.8333, 0.1599], ["Ga", 1.0, 0.3333, 0.1599], ["N", 0.0, 0.5, 0.1731], ["N", 0.1667, 0.8333, 0.1731], ["N", 0.0, 0.0, 0.1731], ["N", 0.1667, 0.3333, 0.1731], ["N", 0.3333, 0.6667, 0.1731], ["N", 0.3333, 0.1667, 0.1731], ["N", 0.5, 0.5, 0.1731], ["N", 0.6667, 0.8333, 0.1731], ["N", 0.5, 0.0, 0.1731], ["N", 0.6667, 0.3333, 0.1731], ["N", 0.8333, 0.6667, 0.1731], ["N", 0.8333, 0.1667, 0.1731], ["Ga", 0.0, 0.5, 0.2133], ["Ga", 0.1667, 0.8333, 0.2133], ["Ga", 0.0, 0.0, 0.2133], ["Ga", 0.1667, 0.3333, 0.2133], ["Ga", 0.3333, 0.6667, 0.2133], ["Ga", 0.3333, 0.1667, 0.2133], ["Ga", 0.5, 0.5, 0.2133], ["Ga", 0.6667, 0.8333, 0.2133], ["Ga", 0.5, 0.0, 0.2133], ["Ga", 0.6667, 0.3333, 0.2133], ["Ga", 0.8333, 0.6667, 0.2133], ["Ga", 0.8333, 0.1667, 0.2133], ["N", 0.1667, 0.6667, 0.2264], ["N", 0.3333, 1.0, 0.2264], ["N", 0.1667, 0.1667, 0.2264], ["N", 0.3333, 0.5, 0.2264], ["N", 0.5, 0.8333, 0.2264], ["N", 0.5, 0.3333, 0.2264], ["N", 0.6667, 0.6667, 0.2264], ["N", 0.8333, 1.0, 0.2264], ["N", 0.6667, 0.1667, 0.2264], ["N", 0.8333, 0.5, 0.2264], ["N", 0.0, 0.8333, 0.2264], ["N", 1.0, 0.3333, 0.2264], ["H", 0.3333, 1.0, 0.2473], ["H", 0.1667, 0.1667, 0.2473], ["H", 0.3333, 0.5, 0.2473], ["H", 0.5, 0.8333, 0.2473], ["H", 0.6667, 0.6667, 0.2473], ["H", 0.6667, 0.1667, 0.2473], ["H", 0.8333, 0.5, 0.2473], ["H", 0.0, 0.8333, 0.2473], ["H", 1.0, 0.3333, 0.2473], ["O", 0.4889, 0.7814, 0.9139], ["O", 0.4541, 0.0386, 0.9104], ["Tb", 0.5019, 0.8669, 0.7557], ["Sr", 0.1637, 0.5405, 0.7485], ["Tb", 0.699, 0.2477, 0.7576], ["Tb", 0.1084, 0.3726, 0.6334], ["O", 0.7993, 0.3148, 0.679], ["O", 0.6375, 0.4323, 0.6671], ["Sr", 0.514, 0.2781, 0.8186], ["Sr", 0.629, 0.5415, 0.7555], ["Tb", 0.8232, 0.0375, 0.6342], ["O", 0.2004, 0.3666, 0.7237], ["O", 0.272, 0.644, 0.9611], ["O", 0.3949, 0.1163, 0.6691], ["O", 0.4884, 0.538, 0.6125], ["Tb", 0.1912, 0.2673, 0.8146], ["O", 0.4515, 0.3853, 0.908], ["O", 0.9939, 0.0154, 0.6164], ["O", 0.6655, 0.8275, 0.7435], ["Sr", 0.9379, 0.2225, 0.7018], ["Sr", 0.5148, 0.6343, 0.817], ["O", 0.612, 0.3121, 0.9612], ["O", 0.6935, 0.8244, 0.615], ["Sr", 0.8924, 0.9545, 0.8646], ["Sr", 0.2884, 0.0061, 0.874], ["Sr", 0.1543, 0.095, 0.6553], ["O", 0.8712, 0.2284, 0.6129], ["O", 0.5734, 0.5976, 0.9634], ["O", 0.3907, 0.3771, 0.7889], ["O", 0.5205, 0.6657, 0.672], ["O", 0.6093, 0.2787, 0.6148], ["O", 0.7376, 0.6978, 0.7959], ["Sr", 0.874, 0.2891, 0.8624], ["Tb", 0.0332, 0.8071, 0.7439], ["Sr", 0.6909, 0.1912, 0.9307], ["O", 0.7813, 0.9407, 0.6752], ["O", 0.9531, 0.6353, 0.6636], ["O", 0.563, 0.0265, 0.7181], ["Tb", 0.1448, 0.6827, 0.641], ["Sr", 0.2193, 0.6481, 0.831], ["O", 0.5387, 0.9717, 0.9632], ["O", 0.8578, 0.7438, 0.9059], ["O", 0.0947, 0.7654, 0.7849], ["O", 0.8345, 0.6452, 0.7277], ["O", 0.2856, 0.4727, 0.8373], ["Tb", 0.4079, 0.0272, 0.6302], ["Tb", 0.0528, 0.5289, 0.9301], ["O", 0.9713, 0.5293, 0.8456], ["O", 0.9583, 0.5688, 0.966], ["Sr", 0.2878, 0.2162, 0.7457], ["O", 0.3716, 0.8608, 0.8527], ["O", 0.4117, 0.756, 0.7939], ["O", 0.1058, 0.6861, 0.7227], ["Tb", 0.6052, 0.8444, 0.7008], ["Tb", 0.5666, 0.9362, 0.8791], ["O", 0.0189, 0.1905, 0.8472], ["Sr", 0.6879, 0.513, 0.9284], ["O", 0.2808, 0.6169, 0.6126], ["O", 0.8519, 0.1759, 0.9612], ["O", 0.6685, 0.0511, 0.7801], ["Tb", 0.3585, 0.8502, 0.9359], ["Tb", 0.0413, 0.8666, 0.9328], ["Tb", 0.4714, 0.3696, 0.6365], ["O", 0.7788, 0.0458, 0.9017], ["Sr", 0.7646, 0.7003, 0.654], ["O", 0.2892, 0.36, 0.6566], ["O", 0.3641, 0.8304, 0.6568], ["O", 0.1334, 0.739, 0.9102], ["Tb", 0.1795, 0.9584, 0.8094], ["Tb", 0.9661, 0.6608, 0.8779], ["Tb", 0.4818, 0.7381, 0.6319], ["O", 0.3996, 0.0507, 0.799], ["O", 0.0048, 0.1939, 0.6584], ["O", 0.6536, 0.8775, 0.8427], ["Sr", 0.3083, 0.8923, 0.7011], ["O", 0.1348, 0.5049, 0.6684], ["O", 0.2367, 0.3039, 0.9639], ["O", 0.9443, 0.9478, 0.962], ["O", 0.1463, 0.0578, 0.9101], ["O", 0.3217, 0.1693, 0.6149], ["O", 0.7934, 0.5927, 0.6143], ["O", 0.9021, 0.3704, 0.7371], ["Sr", 0.8822, 0.6021, 0.8068], ["O", 0.6229, 0.1385, 0.8508], ["O", 0.1337, 0.4051, 0.9117], ["O", 0.5492, 0.9678, 0.6123], ["Sr", 0.7017, 0.8826, 0.9408], ["O", 0.8629, 0.4514, 0.9054], ["Tb", 0.3087, 0.5094, 0.6896], ["Sr", 0.0263, 0.178, 0.9327], ["Sr", 0.2466, 0.324, 0.877], ["Tb", 0.8048, 0.4199, 0.6376], ["O", 0.709, 0.3884, 0.7876], ["Sr", 0.375, 0.531, 0.9323], ["Tb", 0.909, 0.5313, 0.7035], ["O", 0.0492, 0.8411, 0.8484], ["O", 0.1978, 0.864, 0.615], ["O", 0.0877, 0.0653, 0.7868], ["O", 0.007, 0.5022, 0.6146], ["O", 0.2118, 0.9038, 0.9625], ["O", 0.2773, 0.1663, 0.8393], ["Sr", 0.8177, 0.9362, 0.7842], ["Sr", 0.3689, 0.1958, 0.9379], ["O", 0.1755, 0.9924, 0.723], ["Tb", 0.5832, 0.2392, 0.6927], ["Tb", 0.5325, 0.9769, 0.8185], ["O", 0.3811, 0.7068, 0.7221], ["O", 0.5566, 0.3003, 0.7333]]}, "structure_after_r2scan": {"lattice_angstrom": [[9.567, 5.524, 0.0], [-9.567, 5.524, 0.0], [0.0, 0.0, 48.716]], "sites_fractional": [["Ga", 0.0002, 0.5023, 0.5766], ["Ga", 0.1696, 0.8388, 0.5773], ["Ga", 0.9967, 0.9966, 0.5791], ["Ga", 0.1688, 0.3296, 0.566], ["Ga", 0.3221, 0.6576, 0.5754], ["Ga", 0.3339, 0.1678, 0.5771], ["Ga", 0.5032, 0.5083, 0.5761], ["Ga", 0.6735, 0.8297, 0.5769], ["Ga", 0.515, 0.9925, 0.5753], ["Ga", 0.6569, 0.3239, 0.5775], ["Ga", 0.8271, 0.6536, 0.5793], ["Ga", 0.8379, 0.1772, 0.5763], ["N", 0.1633, 0.6698, 0.5626], ["N", 0.3436, 0.0028, 0.5643], ["N", 0.1645, 0.1593, 0.5625], ["N", 0.3334, 0.499, 0.5611], ["N", 0.4989, 0.8194, 0.5628], ["N", 0.4976, 0.3362, 0.5634], ["N", 0.6723, 0.6664, 0.5623], ["N", 0.8344, 0.0047, 0.5639], ["N", 0.6688, 0.1661, 0.5622], ["N", 0.8289, 0.4894, 0.5634], ["N", 0.9966, 0.8295, 0.5651], ["N", 0.0056, 0.3389, 0.5617], ["Ga", 0.1658, 0.6675, 0.5229], ["Ga", 0.3351, 0.0001, 0.5237], ["Ga", 0.1662, 0.1621, 0.5219], ["Ga", 0.3363, 0.5027, 0.5213], ["Ga", 0.5005, 0.8314, 0.5229], ["Ga", 0.5003, 0.3341, 0.5234], ["Ga", 0.6685, 0.6672, 0.523], ["Ga", 0.8334, 0.0005, 0.5237], ["Ga", 0.6668, 0.1672, 0.5227], ["Ga", 0.832, 0.4988, 0.5236], ["Ga", 0.9985, 0.8317, 0.5243], ["Ga", 0.998, 0.3343, 0.5216], ["N", 0.0, 0.5, 0.5095], ["N", 0.1667, 0.8333, 0.5095], ["N", 0.0, 0.0, 0.5095], ["N", 0.1667, 0.3333, 0.5095], ["N", 0.3333, 0.6667, 0.5095], ["N", 0.3333, 0.1667, 0.5095], ["N", 0.5, 0.5, 0.5095], ["N", 0.6667, 0.8333, 0.5095], ["N", 0.5, 0.0, 0.5095], ["N", 0.6667, 0.3333, 0.5095], ["N", 0.8333, 0.6667, 0.5095], ["N", 0.8333, 0.1667, 0.5095], ["Ga", 0.0, 0.5, 0.4693], ["Ga", 0.1667, 0.8333, 0.4693], ["Ga", 0.0, 0.0, 0.4693], ["Ga", 0.1667, 0.3333, 0.4693], ["Ga", 0.3333, 0.6667, 0.4693], ["Ga", 0.3333, 0.1667, 0.4693], ["Ga", 0.5, 0.5, 0.4693], ["Ga", 0.6667, 0.8333, 0.4693], ["Ga", 0.5, 0.0, 0.4693], ["Ga", 0.6667, 0.3333, 0.4693], ["Ga", 0.8333, 0.6667, 0.4693], ["Ga", 0.8333, 0.1667, 0.4693], ["N", 0.1667, 0.6667, 0.4562], ["N", 0.3333, 1.0, 0.4562], ["N", 0.1667, 0.1667, 0.4562], ["N", 0.3333, 0.5, 0.4562], ["N", 0.5, 0.8333, 0.4562], ["N", 0.5, 0.3333, 0.4562], ["N", 0.6667, 0.6667, 0.4562], ["N", 0.8333, 1.0, 0.4562], ["N", 0.6667, 0.1667, 0.4562], ["N", 0.8333, 0.5, 0.4562], ["N", 0.0, 0.8333, 0.4562], ["N", 1.0, 0.3333, 0.4562], ["Ga", 0.1667, 0.6667, 0.416], ["Ga", 0.3333, 1.0, 0.416], ["Ga", 0.1667, 0.1667, 0.416], ["Ga", 0.3333, 0.5, 0.416], ["Ga", 0.5, 0.8333, 0.416], ["Ga", 0.5, 0.3333, 0.416], ["Ga", 0.6667, 0.6667, 0.416], ["Ga", 0.8333, 1.0, 0.416], ["Ga", 0.6667, 0.1667, 0.416], ["Ga", 0.8333, 0.5, 0.416], ["Ga", 0.0, 0.8333, 0.416], ["Ga", 1.0, 0.3333, 0.416], ["N", 0.0, 0.5, 0.4029], ["N", 0.1667, 0.8333, 0.4029], ["N", 0.0, 0.0, 0.4029], ["N", 0.1667, 0.3333, 0.4029], ["N", 0.3333, 0.6667, 0.4029], ["N", 0.3333, 0.1667, 0.4029], ["N", 0.5, 0.5, 0.4029], ["N", 0.6667, 0.8333, 0.4029], ["N", 0.5, 0.0, 0.4029], ["N", 0.6667, 0.3333, 0.4029], ["N", 0.8333, 0.6667, 0.4029], ["N", 0.8333, 0.1667, 0.4029], ["Ga", 0.0, 0.5, 0.3627], ["Ga", 0.1667, 0.8333, 0.3627], ["Ga", 0.0, 0.0, 0.3627], ["Ga", 0.1667, 0.3333, 0.3627], ["Ga", 0.3333, 0.6667, 0.3627], ["Ga", 0.3333, 0.1667, 0.3627], ["Ga", 0.5, 0.5, 0.3627], ["Ga", 0.6667, 0.8333, 0.3627], ["Ga", 0.5, 0.0, 0.3627], ["Ga", 0.6667, 0.3333, 0.3627], ["Ga", 0.8333, 0.6667, 0.3627], ["Ga", 0.8333, 0.1667, 0.3627], ["N", 0.1667, 0.6667, 0.3496], ["N", 0.3333, 1.0, 0.3496], ["N", 0.1667, 0.1667, 0.3496], ["N", 0.3333, 0.5, 0.3496], ["N", 0.5, 0.8333, 0.3496], ["N", 0.5, 0.3333, 0.3496], ["N", 0.6667, 0.6667, 0.3496], ["N", 0.8333, 1.0, 0.3496], ["N", 0.6667, 0.1667, 0.3496], ["N", 0.8333, 0.5, 0.3496], ["N", 0.0, 0.8333, 0.3496], ["N", 1.0, 0.3333, 0.3496], ["H", 0.3333, 1.0, 0.3286], ["H", 0.1667, 0.1667, 0.3286], ["H", 0.3333, 0.5, 0.3286], ["H", 0.5, 0.8333, 0.3286], ["H", 0.6667, 0.6667, 0.3286], ["H", 0.6667, 0.1667, 0.3286], ["H", 0.8333, 0.5, 0.3286], ["H", 0.0, 0.8333, 0.3286], ["H", 1.0, 0.3333, 0.3286], ["Ga", 0.9957, 0.5125, 0.0018], ["Ga", 0.1723, 0.8457, 0.9988], ["Ga", 0.9857, 0.9903, 0.9987], ["Ga", 0.1742, 0.3307, 0.9973], ["Ga", 0.3163, 0.6571, 0.9982], ["Ga", 0.3308, 0.1687, 0.0076], ["Ga", 0.5078, 0.5153, 0.9968], ["Ga", 0.6664, 0.8343, 0.0066], ["Ga", 0.5078, 0.997, 0.9983], ["Ga", 0.6522, 0.3261, 0.9973], ["Ga", 0.8466, 0.6606, 0.999], ["Ga", 0.841, 0.1889, 0.9971], ["N", 0.1635, 0.676, 0.0137], ["N", 0.344, 0.006, 0.0134], ["N", 0.156, 0.1566, 0.0136], ["N", 0.3355, 0.5017, 0.0118], ["N", 0.4918, 0.8228, 0.0132], ["N", 0.4959, 0.342, 0.013], ["N", 0.6802, 0.6719, 0.0129], ["N", 0.8303, 0.0109, 0.0125], ["N", 0.6673, 0.1683, 0.0121], ["N", 0.8201, 0.487, 0.0143], ["N", 0.0016, 0.8345, 0.0131], ["N", 0.0122, 0.3471, 0.0119], ["Ga", 0.1667, 0.6682, 0.0534], ["Ga", 0.3347, 0.9987, 0.0537], ["Ga", 0.1632, 0.1657, 0.0538], ["Ga", 0.3338, 0.5002, 0.052], ["Ga", 0.4967, 0.8316, 0.0535], ["Ga", 0.5023, 0.3371, 0.0534], ["Ga", 0.6686, 0.6653, 0.0533], ["Ga", 0.8347, 0.0038, 0.0533], ["Ga", 0.6673, 0.1674, 0.0521], ["Ga", 0.8311, 0.4979, 0.0536], ["Ga", 0.0003, 0.8333, 0.0529], ["Ga", 0.0021, 0.3353, 0.0524], ["N", 0.0, 0.5, 0.0665], ["N", 0.1667, 0.8333, 0.0665], ["N", 0.0, 0.0, 0.0665], ["N", 0.1667, 0.3333, 0.0665], ["N", 0.3333, 0.6667, 0.0665], ["N", 0.3333, 0.1667, 0.0665], ["N", 0.5, 0.5, 0.0665], ["N", 0.6667, 0.8333, 0.0665], ["N", 0.5, 0.0, 0.0665], ["N", 0.6667, 0.3333, 0.0665], ["N", 0.8333, 0.6667, 0.0665], ["N", 0.8333, 0.1667, 0.0665], ["Ga", 0.0, 0.5, 0.1066], ["Ga", 0.1667, 0.8333, 0.1066], ["Ga", 0.0, 0.0, 0.1066], ["Ga", 0.1667, 0.3333, 0.1066], ["Ga", 0.3333, 0.6667, 0.1066], ["Ga", 0.3333, 0.1667, 0.1066], ["Ga", 0.5, 0.5, 0.1066], ["Ga", 0.6667, 0.8333, 0.1066], ["Ga", 0.5, 0.0, 0.1066], ["Ga", 0.6667, 0.3333, 0.1066], ["Ga", 0.8333, 0.6667, 0.1066], ["Ga", 0.8333, 0.1667, 0.1066], ["N", 0.1667, 0.6667, 0.1198], ["N", 0.3333, 1.0, 0.1198], ["N", 0.1667, 0.1667, 0.1198], ["N", 0.3333, 0.5, 0.1198], ["N", 0.5, 0.8333, 0.1198], ["N", 0.5, 0.3333, 0.1198], ["N", 0.6667, 0.6667, 0.1198], ["N", 0.8333, 1.0, 0.1198], ["N", 0.6667, 0.1667, 0.1198], ["N", 0.8333, 0.5, 0.1198], ["N", 0.0, 0.8333, 0.1198], ["N", 1.0, 0.3333, 0.1198], ["Ga", 0.1667, 0.6667, 0.1599], ["Ga", 0.3333, 1.0, 0.1599], ["Ga", 0.1667, 0.1667, 0.1599], ["Ga", 0.3333, 0.5, 0.1599], ["Ga", 0.5, 0.8333, 0.1599], ["Ga", 0.5, 0.3333, 0.1599], ["Ga", 0.6667, 0.6667, 0.1599], ["Ga", 0.8333, 1.0, 0.1599], ["Ga", 0.6667, 0.1667, 0.1599], ["Ga", 0.8333, 0.5, 0.1599], ["Ga", 0.0, 0.8333, 0.1599], ["Ga", 1.0, 0.3333, 0.1599], ["N", 0.0, 0.5, 0.1731], ["N", 0.1667, 0.8333, 0.1731], ["N", 0.0, 0.0, 0.1731], ["N", 0.1667, 0.3333, 0.1731], ["N", 0.3333, 0.6667, 0.1731], ["N", 0.3333, 0.1667, 0.1731], ["N", 0.5, 0.5, 0.1731], ["N", 0.6667, 0.8333, 0.1731], ["N", 0.5, 0.0, 0.1731], ["N", 0.6667, 0.3333, 0.1731], ["N", 0.8333, 0.6667, 0.1731], ["N", 0.8333, 0.1667, 0.1731], ["Ga", 0.0, 0.5, 0.2133], ["Ga", 0.1667, 0.8333, 0.2133], ["Ga", 0.0, 0.0, 0.2133], ["Ga", 0.1667, 0.3333, 0.2133], ["Ga", 0.3333, 0.6667, 0.2133], ["Ga", 0.3333, 0.1667, 0.2133], ["Ga", 0.5, 0.5, 0.2133], ["Ga", 0.6667, 0.8333, 0.2133], ["Ga", 0.5, 0.0, 0.2133], ["Ga", 0.6667, 0.3333, 0.2133], ["Ga", 0.8333, 0.6667, 0.2133], ["Ga", 0.8333, 0.1667, 0.2133], ["N", 0.1667, 0.6667, 0.2264], ["N", 0.3333, 1.0, 0.2264], ["N", 0.1667, 0.1667, 0.2264], ["N", 0.3333, 0.5, 0.2264], ["N", 0.5, 0.8333, 0.2264], ["N", 0.5, 0.3333, 0.2264], ["N", 0.6667, 0.6667, 0.2264], ["N", 0.8333, 1.0, 0.2264], ["N", 0.6667, 0.1667, 0.2264], ["N", 0.8333, 0.5, 0.2264], ["N", 0.0, 0.8333, 0.2264], ["N", 1.0, 0.3333, 0.2264], ["H", 0.3333, 1.0, 0.2473], ["H", 0.1667, 0.1667, 0.2473], ["H", 0.3333, 0.5, 0.2473], ["H", 0.5, 0.8333, 0.2473], ["H", 0.6667, 0.6667, 0.2473], ["H", 0.6667, 0.1667, 0.2473], ["H", 0.8333, 0.5, 0.2473], ["H", 0.0, 0.8333, 0.2473], ["H", 1.0, 0.3333, 0.2473], ["O", 0.46, 0.7579, 0.9128], ["O", 0.4302, 0.019, 0.9103], ["Tb", 0.4966, 0.8658, 0.7562], ["Sr", 0.1612, 0.5373, 0.7496], ["Tb", 0.6969, 0.2462, 0.7589], ["Tb", 0.1111, 0.3727, 0.6338], ["O", 0.8001, 0.3103, 0.6793], ["O", 0.6416, 0.4313, 0.6677], ["Sr", 0.5037, 0.2696, 0.8187], ["Sr", 0.6234, 0.5327, 0.7576], ["Tb", 0.8227, 0.0376, 0.6343], ["O", 0.1966, 0.3612, 0.7245], ["O", 0.2418, 0.623, 0.9627], ["O", 0.3947, 0.1197, 0.6691], ["O", 0.4868, 0.5359, 0.6124], ["Tb", 0.1783, 0.2545, 0.8138], ["O", 0.4177, 0.3642, 0.9085], ["O", 0.9959, 0.0209, 0.6159], ["O", 0.6652, 0.8334, 0.7438], ["Sr", 0.9367, 0.2192, 0.7026], ["Sr", 0.501, 0.6262, 0.8188], ["O", 0.594, 0.2981, 0.9616], ["O", 0.6941, 0.8238, 0.6145], ["Sr", 0.8735, 0.9393, 0.8648], ["Sr", 0.2616, 0.9963, 0.8756], ["Sr", 0.1541, 0.0951, 0.6556], ["O", 0.8719, 0.2304, 0.6127], ["O", 0.552, 0.5843, 0.9616], ["O", 0.3805, 0.3653, 0.7896], ["O", 0.5209, 0.6624, 0.6725], ["O", 0.6101, 0.2794, 0.6145], ["O", 0.7247, 0.6924, 0.7976], ["Sr", 0.8637, 0.2796, 0.8645], ["Tb", 0.0304, 0.8044, 0.7461], ["Sr", 0.6661, 0.1673, 0.9316], ["O", 0.7798, 0.9369, 0.6749], ["O", 0.9527, 0.6333, 0.6646], ["O", 0.5591, 0.0241, 0.7177], ["Tb", 0.1445, 0.6832, 0.6415], ["Sr", 0.2026, 0.6414, 0.83], ["O", 0.5301, 0.9603, 0.9626], ["O", 0.8271, 0.7268, 0.9077], ["O", 0.0882, 0.7501, 0.7873], ["O", 0.8308, 0.6446, 0.7296], ["O", 0.2647, 0.4604, 0.8365], ["Tb", 0.4076, 0.0272, 0.6304], ["Tb", 0.0093, 0.4905, 0.9348], ["O", 0.9566, 0.5182, 0.8479], ["O", 0.9307, 0.6221, 0.9677], ["Sr", 0.2853, 0.2077, 0.7465], ["O", 0.3498, 0.8605, 0.8512], ["O", 0.4066, 0.7511, 0.7945], ["O", 0.1012, 0.6828, 0.7242], ["Tb", 0.6037, 0.8452, 0.7013], ["Tb", 0.543, 0.9271, 0.8793], ["O", 0.0021, 0.1739, 0.847], ["Sr", 0.6563, 0.4876, 0.9275], ["O", 0.2835, 0.62, 0.6124], ["O", 0.8767, 0.2561, 0.9611], ["O", 0.6655, 0.0486, 0.7809], ["Tb", 0.3361, 0.8304, 0.9362], ["Tb", 0.0136, 0.8377, 0.9366], ["Tb", 0.4733, 0.3691, 0.6372], ["O", 0.7581, 0.0287, 0.9036], ["Sr", 0.7664, 0.6993, 0.655], ["O", 0.2886, 0.3589, 0.6566], ["O", 0.3662, 0.8336, 0.6569], ["O", 0.1074, 0.7129, 0.9138], ["Tb", 0.1754, 0.9478, 0.811], ["Tb", 0.9501, 0.6467, 0.8804], ["Tb", 0.4832, 0.7378, 0.6328], ["O", 0.3934, 0.046, 0.7974], ["O", 0.0044, 0.1933, 0.6589], ["O", 0.6318, 0.8637, 0.8442], ["Sr", 0.3031, 0.886, 0.7017], ["O", 0.1419, 0.5079, 0.6682], ["O", 0.2108, 0.2925, 0.9628], ["O", 0.9189, 0.9384, 0.9631], ["O", 0.1175, 0.0323, 0.9122], ["O", 0.322, 0.1703, 0.6146], ["O", 0.793, 0.5928, 0.6145], ["O", 0.8988, 0.367, 0.7379], ["Sr", 0.871, 0.6, 0.8097], ["O", 0.6152, 0.1298, 0.852], ["O", 0.0967, 0.3877, 0.9111], ["O", 0.5517, 0.9699, 0.612], ["Sr", 0.6784, 0.8247, 0.9346], ["O", 0.8355, 0.4339, 0.9076], ["Tb", 0.3102, 0.5068, 0.6907], ["Sr", 0.9977, 0.1582, 0.933], ["Sr", 0.2203, 0.313, 0.8763], ["Tb", 0.8054, 0.4167, 0.6384], ["O", 0.7023, 0.3884, 0.7886], ["Sr", 0.3401, 0.5076, 0.9328], ["Tb", 0.9026, 0.5289, 0.7051], ["O", 0.0302, 0.8273, 0.8503], ["O", 0.1975, 0.8637, 0.6147], ["O", 0.0816, 0.0479, 0.7867], ["O", 0.0089, 0.5044, 0.6145], ["O", 0.2086, 0.9081, 0.9629], ["O", 0.2657, 0.1571, 0.8395], ["Sr", 0.8102, 0.9297, 0.785], ["Sr", 0.3388, 0.1728, 0.9386], ["O", 0.1726, 0.9856, 0.7234], ["Tb", 0.5829, 0.234, 0.6936], ["Tb", 0.5247, 0.9713, 0.8186], ["O", 0.3781, 0.7037, 0.7222], ["O", 0.5569, 0.2995, 0.734]]}, "definitions": "The barrier for holes is the channel's valence edge less the insulator's, and that for electrons is the insulator's conduction edge less the channel's. By our own rule, the glass's valence edge passes over one filled level for every 20 anions, which in oxides usually puts it 0.2 to 0.7 eV under the highest, and with nitrogen can put it further. Its conduction edge passes over up to as many empty levels that are spread over fewer than ten atoms.", "run_times": ["r²SCAN and HSE06 on the channel's crystal in our DFT code (4 atoms): 11 s on 16 vCPUs (Intel Xeon).", "melt, quench and vibrations of the glass with PET-MAD, 6 runs (99 atoms): 619 to 832 s each on 4 vCPUs (Intel Xeon).", "r²SCAN relaxation of the glass in our DFT code, 6 runs (99 atoms): 246 to 941 s each on 16 vCPUs (Intel Xeon).", "levels of the glass in our DFT code, once with HSE06 and twice with dielectric-dependent PBE0, 6 runs (99 atoms): 425 to 1,172 s each on 16 vCPUs (Intel Xeon).", "melt and quench of the insulator on the channel with PET-MAD, 10 runs (276 atoms): 856 to 1,496 s each on 16 vCPUs (AMD EPYC, Intel Xeon).", "r²SCAN relaxation of the stack in our DFT code, 10 runs (366 atoms): 678 to 2,124 s each on 16 vCPUs (Intel Xeon)."]}